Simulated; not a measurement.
{"subject": "A step of wet etching: the Si–Si bond of Si(SiH₃)(OH)₂–SiH₃, attacked in water by NH₂O⁻, with 3 further water molecules", "context": "The cluster is a free molecule that stands for one site of silicon, with no lattice to hold it. The etchant is met in alkalis with hydroxylamine. Clusters and etchants are crossed systematically, so this needn't be a workable etch, and one step's rate isn't a film's etch rate.", "cluster_smiles": "O[Si:1](O)([SiH3])[SiH3:2]", "etchant_smiles": "[O-:3]N", "numbered_atoms": "1 is the centre, 2 leaves it, and 3 or an atom like it attacks. Protons on N, O, S and halogens are free to move, so the names are of the starting forms.", "total_charge": -1, "method": {"search": "A learned potential (OrbMol-v2), with a correction for the solvent that we fitted to DFT, searched at random for the complexes, intermediates and saddles, with protons passing directly or by way of the other molecules. It kept only paths on which the named etchant breaks the named bond, though a water may bind the centre too, and which leave the cluster's other bonds whole. So an attack by another of the molecules, on another bond or on a capping group may be faster. Most of that search ran on a quicker network that we taught to copy the potential, which then refined the lowest. All structures are closed shells, so no path by way of radicals, or of the solid's own electrons and holes, was searched.", "structures_and_vibrations": "B3LYP-D4 in PySCF, in a C-PCM continuum of water with SMD's radii (but at least 2 Å for metals), then converged the lowest candidates, followed each saddle downhill to both its ends by relaxations in short steps, and gave the vibrations, by differences of its forces. Its basis is def2-SVP on H to F, and def2-TZVP on heavier atoms without the main groups' f functions, with diffuse functions on N, chalcogens and halogens. Every structure, vibration and energy here is from DFT or beyond. ", "energies": "Final energies are single points by PySCF, in the def2-TZVPD basis with density fitting, in SMD's continuum of water at 25 °C, with SMD18's radii for Br and I and at least 2 Å for each metal. Elements past Kr have def2's scalar-relativistic core potentials, and there is no other relativity, no spin–orbit coupling and no counterpoise correction. The second continuum is C-PCM, with 1.2 times the van der Waals radii (1.32 Å for H, and at least 2.4 Å for metals) and no surface tensions. The values in a vacuum are on the same structures. There most ions with two or more negative charges don't bind their last electrons, which only the basis holds in. CCSD(T) is a composite estimate of its basis limit in a vacuum, with ωB97M-V's solvation energy added: Hartree–Fock in quadruple zeta, MP2's correlation extrapolated from triple and quadruple zeta (both by PySCF), and Psi4's DLPNO-CCSD(T) less its local MP2 in triple zeta, with its normal cut-offs, but for a tight one on pairs and looser ones on triples. The bases are jun-cc-pV(n+d)Z for H, B to F and Al to Cl, cc-pwCVnZ for the d block, and aug-cc-pwCVnZ less its highest diffuse shell for the heavier p block, with core potentials from Cu on. The d block's outer cores and the heavier p block's d shells are correlated, and other cores are frozen. On 14 small reactions of ours, the local approximation was 0.014 eV (0.6% of their mean size) from canonical CCSD(T) on average, and at most 0.04 eV (3%), and bound every complex a little too weakly.", "charges_and_bond_orders": "Charges, Wiberg's bond orders (both in intrinsic atomic orbitals) and frontier levels are ωB97M-V's in SMD. Atoms are numbered by their lines in that point's own structure, and angles are in degrees.", "free_energies": "A free energy adds to each method's energy the zero-point and thermal terms of a rigid rotor and harmonic oscillator, with Grimme's free-rotor entropy for soft modes, at 1 mol/L. Each state is the lowest arrangement that was found for it, with no symmetry number or entropy of conformers, so values are for one bond. Changes of conformer and of hydrogen bonds, the moves of protons away from an intermediate's centre or within the reactants' and products' complexes, and a metal's uptake of water are all taken to be fast.", "barriers_and_rates": "The barrier is the largest rise in free energy along the path, from the separate reactants, their complex, or any intermediate that is reached before that rise's top. B3LYP-D4, with estimated thermal terms, judges which minima off the path are so reached. But where such a minimum seemed deep enough to raise the barrier, and its way in lay within about 30 kJ/mol of that top, ωB97M-V at 25 °C settles it for all methods. Every method's barrier is along the path that is lowest by ωB97M-V, which needn't be its own lowest. Rates are Eyring's, with no tunnelling or recrossing. The continuum is that of pure water at 25 °C at every temperature, which is a rough stand-in for a hot or concentrated bath, and its own entropy is counted in the energy. Bringing molecules together costs a gas's entropy here, so a barrier from the separate reactants probably grows too fast with temperature, by roughly 15 kJ/mol in 100 K, and these rates give no reliable activation energy."}, "known_errors": "These calculations missed their check against measurements, in every method. On 31 measured rates of molecules in water, ωB97M-V's barriers are 13 kJ/mol (17%) off on average, which is over a hundredfold in rate. It orders 49 of 53 clearly different pairs of molecules' rates rightly, but its differences are about as far off as the measured ones are large. Against 19 etch rates of Si, Ge and their compounds, each taken as one site's barrier, it's 27 kJ/mol (30%) off, and orders only 16 of 21 clear pairs rightly, so it doesn't predict selectivities. Its 22 activation energies are 30 kJ/mol (51%) too low on average. No molecule tested an oxidation, fluoride's attack on Si, or any bond of Si or Ge but Si–O, and nothing tested HfO₂, ZrO₂, a low-k film or any III–V compound but AlN. For Si–Si and Si–H bonds, ωB97M-V's barriers are 4 kJ/mol (5%) off on average against five etch rates of silicon, in baths with no oxidant. In our own tests, three new searches in place of the one, with an earlier and less thorough way of following them up, moved 102 barriers by 4 kJ/mol (6%) on average, 13 of them by over 10, and by at most 26. Converging and vibrating the structures again in a triple-zeta basis on every atom moved 21 smaller cases' barriers by 1.2 kJ/mol (1.4%) on average, and by at most 4. The forces leave out the grid's response. Adding it, on a finer grid, moved 34 structures' free energies by 0.3 kJ/mol on average (0.4% of a typical barrier), and by at most 3.", "separate_reactants": {"about": "The zero of every level is the cluster alone at 1 mol/L, and the etchant together with its waters at 1 mol/L, each in the continuum. The etchant's waters are arranged as in a further search, for forms with fewer hydrogen bonds, whose softer vibrations lower the free energy. ", "cluster": {"centre": "Si2", "centre's_charge": 1.08, "centre's_neighbours": [{"atoms": "Si2–Si5", "group": "SiH₃, which leaves", "length_ang": 2.353, "bond_order": 0.93, "charge": 0.33}, {"atoms": "Si2–O1", "group": "OH", "length_ang": 1.664, "bond_order": 0.75, "charge": -0.91, "hydrogen_bonds_accepted": 0, "angle_from_the_leaving_atom": 111}, {"atoms": "Si2–O3", "group": "OH", "length_ang": 1.664, "bond_order": 0.75, "charge": -0.91, "hydrogen_bonds_accepted": 0, "angle_from_the_leaving_atom": 104}, {"atoms": "Si2–Si4", "group": "SiH₃", "length_ang": 2.353, "bond_order": 0.93, "charge": 0.33, "angle_from_the_leaving_atom": 115}], "highest_filled_eV": -9.265, "lowest_empty_eV": 0.773}, "etchant_with_its_waters": {"molecules": "H₂NO⁻ + 3 H₂O", "highest_filled_eV": -8.154, "imaginary_modes_counted_as_real_per_cm": ["20i"]}}, "mechanism": "associative: the centre takes a new group, and the bond breaks afterwards", "lowest_path_found": [{"point": "the reactants' complex", "molecules": "Si₃H₇O₂⁻ + H₃NO + 3 H₂O", "free_energy_at_25_C_kJ_per_mol": {"ωB97M-V": -19.2, "PBE0-D3(BJ)": -23.4, "r²SCAN-D4": -25.6, "LC-ωPBE-D3(BJ)": -15.9, "CCSD(T)": -18.0, "ωB97M-V in C-PCM": -25.5}, "energy_without_thermal_terms_by_ωB97M-V_kJ_per_mol": -95.5, "centre": "Si2", "centre's_charge": 1.09, "centre's_neighbours": [{"atoms": "Si2–Si5", "group": "SiH₃, which leaves", "length_ang": 2.372, "bond_order": 0.88, "charge": 0.26}, {"atoms": "Si2–O1", "group": "O", "length_ang": 1.612, "bond_order": 0.91, "charge": -1.02, "hydrogen_bonds_accepted": 3, "angle_from_the_leaving_atom": 110}, {"atoms": "Si2–O3", "group": "OH", "length_ang": 1.672, "bond_order": 0.72, "charge": -0.94, "hydrogen_bonds_accepted": 0, "angle_from_the_leaving_atom": 108}, {"atoms": "Si2–Si4", "group": "SiH₃", "length_ang": 2.365, "bond_order": 0.91, "charge": 0.29, "angle_from_the_leaving_atom": 109}]}, {"point": "saddle 1", "what": "Between the two ends of its descents, Si2–O6 forms.", "unstable_mode_per_cm": "67i", "that_mode_mostly_changes": ["Si2–O6"], "free_energy_at_25_C_kJ_per_mol": {"ωB97M-V": 13.0, "PBE0-D3(BJ)": 16.0, "r²SCAN-D4": 10.4, "LC-ωPBE-D3(BJ)": 18.0, "CCSD(T)": 19.1, "ωB97M-V in C-PCM": 14.0}, "energy_without_thermal_terms_by_ωB97M-V_kJ_per_mol": -65.9, "centre": "Si2", "centre's_charge": 1.08, "centre's_neighbours": [{"atoms": "Si2–Si5", "group": "SiH₃, which leaves", "length_ang": 2.35, "bond_order": 0.92, "charge": 0.31}, {"atoms": "Si2–O1", "group": "OH", "length_ang": 1.705, "bond_order": 0.67, "charge": -0.93, "hydrogen_bonds_accepted": 0, "angle_from_the_leaving_atom": 97}, {"atoms": "Si2–O3", "group": "OH", "length_ang": 1.671, "bond_order": 0.73, "charge": -0.92, "hydrogen_bonds_accepted": 1, "angle_from_the_leaving_atom": 121}, {"atoms": "Si2–Si4", "group": "SiH₃", "length_ang": 2.345, "bond_order": 0.91, "charge": 0.3, "angle_from_the_leaving_atom": 114}, {"atoms": "Si2–O6", "group": "O(N)", "length_ang": 2.444, "bond_order": 0.17, "charge": -0.64, "hydrogen_bonds_accepted": 2, "angle_from_the_leaving_atom": 81}]}, {"point": "intermediate 1", "what": "an adduct", "molecules": "Si₃H₁₀NO₃⁻ + 3 H₂O", "free_energy_at_25_C_kJ_per_mol": {"ωB97M-V": -0.7, "PBE0-D3(BJ)": 5.8, "r²SCAN-D4": 2.7, "LC-ωPBE-D3(BJ)": 6.6, "CCSD(T)": 3.3, "ωB97M-V in C-PCM": -2.9}, "energy_without_thermal_terms_by_ωB97M-V_kJ_per_mol": -80.2, "centre": "Si2", "centre's_charge": 1.11, "centre's_neighbours": [{"atoms": "Si2–Si5", "group": "SiH₃, which leaves", "length_ang": 2.367, "bond_order": 0.89, "charge": 0.29}, {"atoms": "Si2–O1", "group": "OH", "length_ang": 1.783, "bond_order": 0.55, "charge": -0.91, "hydrogen_bonds_accepted": 1, "angle_from_the_leaving_atom": 91}, {"atoms": "Si2–O3", "group": "OH", "length_ang": 1.708, "bond_order": 0.67, "charge": -0.89, "hydrogen_bonds_accepted": 1, "angle_from_the_leaving_atom": 124}, {"atoms": "Si2–Si4", "group": "SiH₃", "length_ang": 2.361, "bond_order": 0.89, "charge": 0.27, "angle_from_the_leaving_atom": 120}, {"atoms": "Si2–O6", "group": "O(N)", "length_ang": 1.892, "bond_order": 0.44, "charge": -0.65, "hydrogen_bonds_accepted": 1, "angle_from_the_leaving_atom": 82}]}, {"point": "saddle 2", "what": "Between the two ends of its descents, Si2–Si5 breaks.", "unstable_mode_per_cm": "61i", "that_mode_mostly_changes": ["Si2–Si5"], "free_energy_at_25_C_kJ_per_mol": {"ωB97M-V": 2.2, "PBE0-D3(BJ)": 10.5, "r²SCAN-D4": 8.9, "LC-ωPBE-D3(BJ)": 23.3, "CCSD(T)": 11.9, "ωB97M-V in C-PCM": -5.4}, "energy_without_thermal_terms_by_ωB97M-V_kJ_per_mol": -66.5, "centre": "Si2", "centre's_charge": 1.41, "centre's_neighbours": [{"atoms": "Si2–Si5", "group": "SiH₃, which leaves", "length_ang": 3.155, "bond_order": 0.26, "charge": -0.22}, {"atoms": "Si2–O1", "group": "OH", "length_ang": 1.665, "bond_order": 0.72, "charge": -0.91, "hydrogen_bonds_accepted": 0, "angle_from_the_leaving_atom": 83}, {"atoms": "Si2–O3", "group": "OH", "length_ang": 1.672, "bond_order": 0.69, "charge": -0.88, "hydrogen_bonds_accepted": 1, "angle_from_the_leaving_atom": 82}, {"atoms": "Si2–Si4", "group": "SiH₃", "length_ang": 2.325, "bond_order": 0.92, "charge": 0.32, "angle_from_the_leaving_atom": 77}, {"atoms": "Si2–O6", "group": "O(N)", "length_ang": 1.698, "bond_order": 0.64, "charge": -0.66, "hydrogen_bonds_accepted": 0, "angle_from_the_leaving_atom": 176}], "other_imaginary_modes_counted_as_real_per_cm": ["49i"]}, {"point": "intermediate 2", "what": "an intermediate with the bond broken and a new group on the centre", "molecules": "Si₂H₇NO₃ + SiH₃⁻ + 3 H₂O", "free_energy_at_25_C_kJ_per_mol": {"ωB97M-V": -13.4, "PBE0-D3(BJ)": -7.3, "r²SCAN-D4": -13.0, "LC-ωPBE-D3(BJ)": 11.0, "CCSD(T)": -4.1, "ωB97M-V in C-PCM": -23.4}, "energy_without_thermal_terms_by_ωB97M-V_kJ_per_mol": -86.5, "centre": "Si2", "centre's_charge": 1.5, "centre's_neighbours": [{"atoms": "Si2–Si5", "group": "SiH₃, which leaves", "length_ang": 5.708, "bond_order": 0, "charge": -0.28}, {"atoms": "Si2–O1", "group": "OH", "length_ang": 1.631, "bond_order": 0.8, "charge": -0.94, "hydrogen_bonds_accepted": 0, "angle_from_the_leaving_atom": 52}, {"atoms": "Si2–O3", "group": "OH", "length_ang": 1.634, "bond_order": 0.79, "charge": -0.94, "hydrogen_bonds_accepted": 0, "angle_from_the_leaving_atom": 61}, {"atoms": "Si2–Si4", "group": "SiH₃", "length_ang": 2.338, "bond_order": 0.93, "charge": 0.33, "angle_from_the_leaving_atom": 124}, {"atoms": "Si2–O6", "group": "O(N)", "length_ang": 1.68, "bond_order": 0.67, "charge": -0.67, "hydrogen_bonds_accepted": 0, "angle_from_the_leaving_atom": 134}], "imaginary_modes_counted_as_real_per_cm": ["61i"]}, {"point": "saddle 3", "what": "Between the two ends of its descents, H12 moves from O3 to Si5.", "unstable_mode_per_cm": "1016i", "that_mode_mostly_changes": ["O3–H12", "Si5–H12"], "free_energy_at_25_C_kJ_per_mol": {"ωB97M-V": -8.3, "PBE0-D3(BJ)": -5.3, "r²SCAN-D4": -16.7, "LC-ωPBE-D3(BJ)": 11.7, "CCSD(T)": 1.3, "ωB97M-V in C-PCM": -17.3}, "energy_without_thermal_terms_by_ωB97M-V_kJ_per_mol": -73.9, "centre": "Si2", "centre's_charge": 1.5, "centre's_neighbours": [{"atoms": "Si2–Si5", "group": "SiH₃, which leaves", "length_ang": 4.124, "bond_order": 0, "charge": -0.06}, {"atoms": "Si2–O1", "group": "OH", "length_ang": 1.644, "bond_order": 0.77, "charge": -0.94, "hydrogen_bonds_accepted": 0, "angle_from_the_leaving_atom": 77}, {"atoms": "Si2–O3", "group": "OH", "length_ang": 1.622, "bond_order": 0.82, "charge": -0.97, "hydrogen_bonds_accepted": 1, "angle_from_the_leaving_atom": 41}, {"atoms": "Si2–Si4", "group": "SiH₃", "length_ang": 2.343, "bond_order": 0.9, "charge": 0.3, "angle_from_the_leaving_atom": 107}, {"atoms": "Si2–O6", "group": "O(N)", "length_ang": 1.683, "bond_order": 0.68, "charge": -0.66, "hydrogen_bonds_accepted": 0, "angle_from_the_leaving_atom": 146}], "other_changing_bonds": [{"atoms": "O3–H12", "length_ang": 1.187, "bond_order": 0.43}, {"atoms": "Si5–H12", "length_ang": 1.892, "bond_order": 0.49}]}, {"point": "the products' complex", "molecules": "Si₂H₆NO₃⁻ + SiH₄ + 3 H₂O", "free_energy_at_25_C_kJ_per_mol": {"ωB97M-V": -114.8, "PBE0-D3(BJ)": -90.7, "r²SCAN-D4": -106.8, "LC-ωPBE-D3(BJ)": -95.9, "CCSD(T)": -107.9, "ωB97M-V in C-PCM": -115.3}, "energy_without_thermal_terms_by_ωB97M-V_kJ_per_mol": -186.5, "centre": "Si2", "centre's_charge": 1.46, "centre's_neighbours": [{"atoms": "Si2–Si5", "group": "SiH₄, which leaves", "length_ang": 4.174, "bond_order": 0, "charge": 0.58}, {"atoms": "Si2–O1", "group": "O", "length_ang": 1.591, "bond_order": 0.98, "charge": -1.09, "hydrogen_bonds_accepted": 2}, {"atoms": "Si2–O3", "group": "OH", "length_ang": 1.668, "bond_order": 0.73, "charge": -0.94, "hydrogen_bonds_accepted": 0}, {"atoms": "Si2–Si4", "group": "SiH₃", "length_ang": 2.347, "bond_order": 0.9, "charge": 0.29}, {"atoms": "Si2–O6", "group": "O(N)", "length_ang": 1.699, "bond_order": 0.64, "charge": -0.65, "hydrogen_bonds_accepted": 0}]}], "barrier": {"at_25_C_kJ_per_mol": {"ωB97M-V": 32.2, "PBE0-D3(BJ)": 39.4, "r²SCAN-D4": 36.0, "LC-ωPBE-D3(BJ)": 39.2, "CCSD(T)": 37.1, "ωB97M-V in C-PCM": 39.5}, "range_over_the_methods_kJ_per_mol": 7.3, "that_range_as_percent_of_ωB97M-V's_barrier": 23, "by_ωB97M-V_it_runs": "from the reactants' complex to saddle 1", "its_parts_by_ωB97M-V_kJ_per_mol": {"energy_in_a_vacuum": 40.3, "the_continuum": -10.7, "zero_point_energy": -2.8, "thermal_enthalpy": -2.7, "minus_T_times_entropy": 8.1}, "the_same_rise_by_the_structures'_B3LYP-D4_kJ_per_mol": 48.9}, "rates": [{"celsius": 25, "barrier_by_ωB97M-V_kJ_per_mol": 32.2, "log10_of_the_rate_per_second_with_1_mol_per_L_of_etchant": {"ωB97M-V": 7.2, "PBE0-D3(BJ)": 5.9, "r²SCAN-D4": 6.5, "LC-ωPBE-D3(BJ)": 5.9, "CCSD(T)": 6.3, "ωB97M-V in C-PCM": 5.9}, "log10_of_the_dilute_rate_constant_from_the_separate_reactants_by_ωB97M-V_L_per_mol_s": "so high that the reactants' meeting would limit it"}, {"celsius": 80, "barrier_by_ωB97M-V_kJ_per_mol": 33.3, "log10_of_the_rate_per_second_with_1_mol_per_L_of_etchant": {"ωB97M-V": 7.9, "PBE0-D3(BJ)": 6.9, "r²SCAN-D4": 7.4, "LC-ωPBE-D3(BJ)": 7.1, "CCSD(T)": 7.2, "ωB97M-V in C-PCM": 6.9}}], "net_reaction": {"about": "That bond's reaction with the neutral reagent, between separate molecules in the continuum with no explicit water, each at 1 mol/L but for water, which is pure. Against eight measured equilibria, ωB97M-V's net reactions are 28 kJ/mol (109%) too favourable for the four in which HF replaces a borate's OH, and 6 (47%) off on average for the rest.", "smiles": "NO + O[Si](O)([SiH3])[SiH3] >> NO[Si](O)(O)[SiH3] + [SiH4]", "free_energy_at_25_C_kJ_per_mol": {"ωB97M-V": -116.1, "PBE0-D3(BJ)": -93.1, "r²SCAN-D4": -110.1, "LC-ωPBE-D3(BJ)": -100.3, "CCSD(T)": -112.3, "ωB97M-V in C-PCM": -117.5}, "energy_without_thermal_terms_by_ωB97M-V_kJ_per_mol": -112.9}, "starts_in_the_search": 9087, "series": ["Si–SiH₃, with OH or SiH₃ on the centre, in which what changes is the number of SiH₃ groups on the centre", "Si(SiH₃)–SiH₃, with H or OH on the centre, in which what changes is the number of OH groups on the centre", "Si(SiH₃)–SiH₃, with OH or F on the centre, in which what changes is the number of F groups on the centre", "M(OH)₂ with two M′H₃ groups, one of which leaves, in which what changes is the elements M and M′", "Si(SiH₃)(OH)₂–SiH₃ with each etchant"], "structures_ang": {"the separate cluster": ["O -1.272 -1.494 0.429", "Si -0.250 -0.180 0.429", "O -0.117 0.490 1.946", "Si -1.259 1.321 -1.077", "Si 1.951 -0.820 -0.104", "H -1.014 -2.288 0.924", "H -0.899 0.903 2.347", "H -2.605 1.724 -0.587", "H -0.422 2.542 -1.217", "H -1.409 0.693 -2.417", "H 2.867 0.349 -0.034", "H 1.998 -1.378 -1.482", "H 2.433 -1.861 0.844"], "the reactants' complex": ["O 0.750 0.201 0.311", "Si -0.658 -0.478 0.704", "O -1.037 -1.780 -0.274", "Si -0.648 -1.355 2.900", "Si -2.408 1.110 0.502", "O 0.555 2.096 -1.475", "N -0.058 1.504 -2.621", "O 0.097 -1.283 -2.719", "O 2.448 -1.229 -1.158", "O 2.540 0.660 2.224", "H 0.653 1.349 -0.803", "H 1.842 -0.716 -0.545", "H 0.467 -2.323 3.111", "H -0.488 -0.268 3.908", "H -1.918 -2.066 3.227", "H -3.705 0.579 1.015", "H -2.123 2.357 1.269", "H -2.642 1.514 -0.916", "H 0.441 1.889 -3.428", "H -1.009 1.885 -2.672", "H -0.733 -1.669 -1.213", "H 0.006 -0.287 -2.715", "H 2.673 -2.036 -0.672", "H 0.988 -1.421 -2.329", "H 1.851 0.511 1.514", "H 2.115 1.258 2.855"], "saddle 1": ["O -3.009 -0.169 1.093", "Si -1.413 0.122 0.566", "O -1.697 0.728 -0.964", "Si -0.488 1.687 2.046", "Si -0.622 -2.071 0.867", "O 0.869 0.424 -0.253", "N 0.772 1.488 -1.200", "O -1.199 -1.214 -2.996", "O 1.415 -1.459 -1.993", "O 3.137 0.516 1.036", "H -3.613 0.589 1.057", "H -0.858 1.197 -1.293", "H 0.580 1.048 2.866", "H 0.119 2.856 1.351", "H -1.476 2.247 3.020", "H -1.269 -2.685 2.063", "H 0.846 -2.141 1.091", "H -0.945 -2.954 -0.288", "H 1.138 2.339 -0.760", "H 1.404 1.279 -1.981", "H -1.512 -0.565 -2.331", "H -0.279 -1.401 -2.703", "H 1.238 -0.804 -1.244", "H 1.695 -2.280 -1.564", "H 2.922 0.738 1.953", "H 2.243 0.487 0.562"], "intermediate 1": ["O -2.075 0.087 0.701", "Si -0.371 0.336 0.238", "O -0.795 0.770 -1.358", "Si 0.000 2.154 1.698", "Si 0.167 -1.863 0.929", "O 1.449 0.340 -0.279", "N 1.798 1.253 -1.327", "O -1.720 -1.276 -2.915", "O 3.437 0.409 1.515", "O -3.237 -2.026 -0.635", "H -2.650 0.839 0.492", "H 0.029 1.109 -1.788", "H 0.422 1.673 3.049", "H 1.075 3.088 1.246", "H -1.215 2.994 1.934", "H -0.852 -2.524 1.797", "H 1.454 -1.935 1.682", "H 0.342 -2.754 -0.258", "H 2.214 2.080 -0.883", "H 2.554 0.802 -1.850", "H -1.357 -0.526 -2.379", "H -0.970 -1.877 -3.037", "H 2.674 0.351 0.875", "H 3.280 -0.315 2.138", "H -2.784 -1.900 -1.495", "H -2.870 -1.287 -0.090"], "saddle 2": ["O 1.242 -1.539 -0.213", "Si 0.350 -0.656 0.882", "O -0.111 0.851 0.326", "Si 0.729 -0.931 3.159", "Si 3.104 0.821 1.314", "O -1.141 -1.462 0.762", "N -1.759 -1.556 -0.534", "O -2.628 1.795 -0.478", "O -0.608 -0.646 -2.883", "O -2.385 1.395 -3.257", "H 2.156 -1.226 -0.297", "H 0.605 1.505 0.324", "H 0.831 0.396 3.820", "H 1.997 -1.674 3.379", "H -0.347 -1.690 3.874", "H 3.163 2.299 0.947", "H 3.787 0.900 2.667", "H 4.294 0.347 0.488", "H -2.012 -2.545 -0.629", "H -2.646 -1.050 -0.442", "H -2.582 1.698 -1.455", "H -1.760 1.462 -0.167", "H 0.297 -0.348 -2.709", "H -0.943 -0.979 -1.999", "H -1.690 0.690 -3.190", "H -1.945 2.142 -3.690"], "intermediate 2": ["O 0.656 1.218 1.048", "Si 1.825 0.489 0.175", "O 1.372 -0.973 -0.399", "Si 3.768 0.305 1.462", "Si -3.237 -1.616 1.767", "O 2.331 1.458 -1.101", "N 1.376 1.710 -2.152", "O -1.265 0.680 -2.255", "O -1.905 1.257 0.368", "O -1.148 -1.755 -0.873", "H -0.315 1.216 0.794", "H 0.425 -1.248 -0.529", "H 4.853 -0.352 0.686", "H 4.246 1.644 1.896", "H 3.499 -0.512 2.675", "H -2.636 -2.509 2.847", "H -4.448 -2.482 1.439", "H -3.943 -0.635 2.697", "H 1.861 1.430 -3.010", "H 1.306 2.732 -2.196", "H -0.326 0.999 -2.207", "H -1.224 -0.256 -1.966", "H -1.794 1.133 -0.608", "H -2.269 0.392 0.680", "H -1.232 -2.683 -1.143", "H -1.775 -1.642 -0.095"], "saddle 3": ["O 0.305 1.234 1.419", "Si 1.246 0.731 0.168", "O 0.728 -0.675 -0.453", "Si 3.471 0.672 0.899", "Si -0.551 -2.768 1.406", "O 1.308 1.926 -1.016", "N 0.062 2.387 -1.577", "O -2.366 0.982 -1.265", "O -2.282 0.474 1.397", "O -1.036 -1.179 -2.442", "H -0.649 0.946 1.452", "H 0.276 -1.494 0.278", "H 4.401 0.385 -0.227", "H 3.893 1.955 1.525", "H 3.638 -0.407 1.911", "H 0.116 -3.133 2.717", "H -0.910 -4.147 0.893", "H -1.913 -2.337 1.932", "H 0.221 2.377 -2.589", "H 0.010 3.377 -1.316", "H -1.531 1.520 -1.319", "H -2.104 0.148 -1.715", "H -2.403 0.605 0.418", "H -2.254 -0.491 1.521", "H -0.343 -1.002 -1.754", "H -1.332 -2.085 -2.265"], "the products' complex": ["O 1.292 0.499 0.924", "Si 1.021 -0.645 -0.147", "O 1.396 -2.173 0.409", "Si 2.156 -0.406 -2.187", "Si -1.610 1.413 -2.649", "O -0.609 -0.672 -0.625", "N -1.566 -0.802 0.447", "O 1.165 -0.132 3.480", "O -0.656 2.251 1.374", "O -0.417 -2.260 2.587", "H -0.712 2.131 -1.716", "H 0.905 -2.424 1.224", "H 1.671 -1.344 -3.237", "H 3.611 -0.668 -1.997", "H 2.023 0.976 -2.720", "H -2.151 2.400 -3.623", "H -0.865 0.381 -3.406", "H -2.753 0.814 -1.921", "H -1.836 0.157 0.691", "H -2.384 -1.222 -0.001", "H 0.682 0.588 3.912", "H 1.239 0.144 2.512", "H -0.821 2.707 0.536", "H 0.084 1.606 1.168", "H 0.075 -1.552 3.062", "H -0.940 -1.764 1.902"]}, "run_times": ["search by a learned potential (OrbMol-v2) plus a model of solvation (26 atoms): 865 s on 32 vCPUs (AMD EPYC).", "convergence of saddles, with the descents to their ends, by B3LYP-D4 in C-PCM water, in PySCF, 4 runs (26 atoms): 402 to 1,037 s each on 8 vCPUs (AMD EPYC).", "relaxation of the lowest candidates by B3LYP-D4 in C-PCM water, in PySCF, 4 runs (26 atoms): 331 to 502 s each on 8 vCPUs (AMD EPYC).", "vibrations by B3LYP-D4 in C-PCM water, in PySCF, 7 runs (26 atoms): 595 to 964 s each on 16 vCPUs (AMD EPYC).", "search by a learned potential (OrbMol-v2) plus a model of solvation, 3 runs (13 atoms): 25 to 217 s each on 16 vCPUs (AMD EPYC).", "relaxation of the lowest candidates by B3LYP-D4 in C-PCM water, in PySCF, 5 runs (5 to 13 atoms): 15 to 177 s each on 4 vCPUs (AMD EPYC, Intel Xeon).", "vibrations by B3LYP-D4 in C-PCM water, in PySCF, 5 runs (5 to 13 atoms): 13 to 368 s each on 4 vCPUs (AMD EPYC).", "search by a learned potential (OrbMol-v2) plus a model of solvation, 2 runs (5 atoms): 16 to 72 s each on 4 vCPUs (AMD EPYC).", "def2-TZVPD single points in PySCF, in four functionals in SMD water, and in ωB97M-V also in C-PCM and a vacuum, 12 runs (5 to 26 atoms): 28 to 1,336 s each on 4 vCPUs (AMD EPYC, Intel Xeon)."]}